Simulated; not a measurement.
{"formula": "EuNiSbH", "space_group": "P3m1", "property": "band gap", "method": {"name": "HSE06, without phonons or spin–orbit coupling", "program": "dft", "known_error": "In our tests HSE06 closed several narrow gaps, of up to 0.3 eV, and an optical one of 0.75 eV. A zero can also be false where the real crystal has a lower symmetry."}, "notes": ["The run keeps the crystal's symmetry, so it could miss a gap that needs orbitals or charges to order.", "The remaining notes are on the crystal's structure and ground state.", "r²SCAN puts Eu's filled 4f levels too high, which narrows the gap of a compound of divalent Eu or closes it, and its volume can be 5% too small.", "A non-collinear magnetic order, of which none was calculated, may be lower.", "r²SCAN can choose the wrong magnetic order in a metal."], "caution": "The crystal's structure or ground state is in some doubt; see the notes after the results.", "values": {"band_gap_eV": 0.0}, "structure": {"cell": {"a": 4.292, "c": 4.503}, "sites": [["Eu", "1a", 0, 0, 0], ["Ni", "1b", "1/3", "2/3", 0.4292], ["Sb", "1c", "2/3", "1/3", 0.5138], ["H", "1b", "1/3", "2/3", 0.0878]], "relaxed_in": "r²SCAN", "starting_structure": "a guess, made by putting other elements into another crystal's structure, and relaxing or resizing it with learned potentials"}, "ground_state": {"method": "r²SCAN", "program": "dft", "energy_above_hull_meV_per_atom": 0, "band_gap_eV": 0.0, "band_gap_with_spin_orbit_eV": 0.0, "magnetic_order": "antiferromagnetic"}, "notes_on_the_results": {"notes": ["The remaining notes are on the crystal's structure and ground state.", "Spin–orbit coupling takes the ground state's density of states at the Fermi level from 0.72 to 0.88 per eV per atom. So large a change may come from a sharp peak, and is then unreliable."]}, "run_times": {"this_property": ["HSE06 single point with band energies, 2 runs (16 atoms, 54 k-points, bands at 13 k-points, spin-polarised): 5.0 to 7.5 min each on 16 vCPUs (Intel Xeon).", "PBEsol+U single point, 2 runs (16 atoms, 8 k-points, spin-polarised): 10 to 21 s each on 4 vCPUs (Intel Xeon).", "PBEsol+U search for the lowest filling of the orbitals (16 atoms, 8 k-points, spin-polarised, light settings): 2.5 min on 4 vCPUs (Intel Xeon).", "Together these used 3.5 vCPU-hours."]}}